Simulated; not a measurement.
{"formula": "Ca4LaO(BO3)3", "space_group": "Cm", "property": "relaxed structure and formation energy", "method": {"name": "r²SCAN", "program": "dft", "known_error": "On oxides and halides in our tests, it missed measured formation enthalpies by 0.07 eV per atom and volumes by 1% on average. Its competing phases and elements may have used any of our builds. Put on one zero, their energies agreed within 0.13 meV per atom in nine of ten, but about one magnetic run in fifty ended in another state."}, "notes": ["A learned potential took the relaxation's first steps, and DFT finished it. No distortion of lower symmetry was looked for, except any that an order of spins or orbitals brings, so the crystal may be unstable against one.", "The hull is built from a list of measured and predicted phases of these elements, in the same method. Most of those were relaxed by a learned potential and then loosely by DFT, which in a few left the potential's cell as it was.", "A label such as Ca1 counts that element's sites, in the structure's order.", "Our list of phases has no other structure of this formula, so none was compared.", "The gap in r²SCAN is typically 20 to 30% too narrow, by our tests."], "structure": {"cell": {"a": 8.147, "b": 16.047, "c": 3.628, "beta": 101.4}, "sites": [["Ca", "4b", 0, 0.1144, 0], ["Ca", "4b", 0.1287, 0.3186, 0.3381], ["La", "2a", 0.3532, 0, 0.6652], ["B", "2a", 0.7412, 0, 0.3764], ["B", "4b", 0.3128, 0.1958, 0.7578], ["O", "2a", 0.1734, 0, 0.0818], ["O", "2a", 0.5683, 0, 0.279], ["O", "4b", 0.1601, 0.1687, 0.5588], ["O", "4b", 0.322, 0.2707, 0.9453], ["O", "4b", 0.326, 0.4252, 0.4247], ["O", "4b", 0.4554, 0.1485, 0.7631]], "relaxed_in": "r²SCAN", "before_relaxation": {"source": "a measured one from the Crystallography Open Database", "space_group": "Cm", "cell": {"a": 8.183, "b": 16.11, "c": 3.623, "beta": 101.36}, "sites": [["Ca", "4b", 0, 0.1138, 0], ["Ca", "4b", 0.124, 0.32, 0.3307], ["La", "2a", 0.3505, 0, 0.6651], ["B", "2a", 0.7419, 0, 0.3761], ["B", "4b", 0.3127, 0.1954, 0.7531], ["O", "2a", 0.1752, 0, 0.0811], ["O", "2a", 0.5707, 0, 0.2791], ["O", "4b", 0.1591, 0.1699, 0.5582], ["O", "4b", 0.3238, 0.2703, 0.9421], ["O", "4b", 0.3274, 0.4256, 0.4252], ["O", "4b", 0.454, 0.1478, 0.7587]]}}, "values": {"formation_energy_eV_per_atom": -3.215, "energy_above_hull_meV_per_atom": 1, "cohesive_energy_eV_per_atom": 6.51, "band_gap_eV": 4.95, "gap_is_direct": true, "least_direct_gap_eV": 4.95, "density_g_per_cm3": 3.51, "volume_Å3_per_atom": 12.92, "magnetic_order": "none", "dimensions_of_bonding": 3, "is_polar": true, "nearest_neighbours_Å": {"B–O": 1.37, "Ca–O": 2.3, "La–O": 2.3}, "neighbours": {"Ca1": "6 O at 2.30 to 2.42 Å [CaO₆ octahedron, angles 80 to 100°]", "Ca2": "8 O (6 at 2.33 to 2.56 and 2 at 2.95 to 2.99 Å)", "La": "6 O at 2.30 to 2.55 Å [LaO₆ octahedron, uneven bonds, angles 74 to 105°; 2 more O at 3.12 Å]", "B1 and B2": "3 O at 1.37 to 1.39 Å", "O1": "2 Ca at 2.30 Å and 2 La at 2.30 and 2.32 Å", "O2": "1 B at 1.38 Å, 2 La at 2.45 and 2.55 Å and 2 Ca at 2.95 Å", "O3 and O5": "1 B at 1.38 Å and 3 Ca at 2.33 to 2.53 Å", "O4": "1 B at 1.37 Å and 4 Ca (3 at 2.33 to 2.56 and 1 at 2.99 Å)", "O6": "1 B at 1.39 Å, 2 Ca at 2.34 and 2.35 Å and 1 La at 2.53 Å"}, "shortest_distances_of_other_pairs_Å": {"Ca–B": 2.75, "Ca–Ca": 3.58, "La–La": 3.63, "Ca–La": 3.81}, "lowest_mixture_of_other_formulas": [{"formula": "Ca3(BO3)2", "space_group": "R-3c", "share_of_atoms": 0.807, "formation_energy_eV_per_atom": -3.146, "structure_is_from": "the Materials Project"}, {"formula": "La26O27(BO3)8", "space_group": "P1", "share_of_atoms": 0.175, "formation_energy_eV_per_atom": -3.533, "structure_is_from": "the Materials Project"}, {"formula": "Ca3La3(BO3)5", "space_group": "P6_3mc", "share_of_atoms": 0.018, "formation_energy_eV_per_atom": -3.271, "structure_is_from": "the Materials Project"}], "energy_above_that_mixture_meV_per_atom": 1}, "measured": ["Measured at an unlisted temperature: a = 8.183 Å, b = 16.110 Å, c = 3.623 Å and β = 101.36° (Zhurnal Neorganicheskoi Khimii 48, 5, 2003; COD 1510887). The relaxed volume is 0.7% smaller. In the measured cell, the relaxed fractional coordinates put every atom within 0.05 Å of its measured place.", "Measured: volume 13.01 Å³/atom (diffraction)."], "notes_on_the_results": {"notes": ["Through its 6 O, Ca1 shares edges with 5 Ca, and corners with 2 Ca (Ca–O–Ca 106 to 121°), 2 La and 5 B. Through its 8 O, Ca2 shares edges with 5 Ca, 2 La and 3 B, and corners with 6 Ca and 2 B. Through its 6 O, La shares edges with 4 Ca and 2 La, and corners with 4 Ca and 4 B. Through its 3 O, B1 shares edges with 2 Ca, and corners with 4 Ca and 2 La. Through its 3 O, B2 shares edges with 2 Ca, and corners with 5 Ca and 1 La.", "The formation energy is relative to fcc Ca, double hcp La, α-rhombohedral B and O₂ molecules.", "The relaxed crystal is itself among the listed phases, one from the Materials Project, and the Materials Project or the COD lists a sample in its space group.", "No moments survive from a start with parallel spins.", "The band gap is direct, at Γ."]}, "run_times": {"relaxation_and_ground_state": ["r²SCAN single point (18 atoms, 48 k-points, spin-polarised): 32 s on 4 vCPUs (Intel Xeon).", "r²SCAN single point (18 atoms, 192 k-points): 10 s on 16 vCPUs (AMD EPYC).", "r²SCAN relaxation (18 atoms, 48 k-points, 6 steps): 7 s on 16 vCPUs (AMD EPYC).", "r²SCAN single point with band energies (18 atoms, 48 k-points, bands at 94 k-points): 15 s on 16 vCPUs (Intel Xeon).", "r²SCAN single point with band energies (18 atoms, 48 k-points, bands at 5 k-points): 17 s on 4 vCPUs (Intel Xeon).", "Together these used 12 vCPU-minutes."]}}